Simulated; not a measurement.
{"fragment": "cyclo[C(CC)CCHCHCH]", "formula": "C7H3", "face": "IrAl(110)", "about": "Part of a network of reactions for the thermal atomic layer deposition of IrAl on itself. The slab was cut from the crystal at rev-vdW-DF2's lattice (a = 3.006 Å), and is 6.5 Å thick, with its lowest 50% of atoms held and Al and Ir outermost. In rev-vdW-DF2 it had the lowest surface energy, by only 1 to 3%, of 8 endings of 5 low-index faces that aren't polar, each in its smallest cell, at chemical potentials midway between those of the film's equilibria with its two neighbouring solids. In rev-vdW-DF2's tests of this slab with Cl, CO and an adatom, a finer k-mesh than the energies' moved an energy of adsorption by up to 0.04 eV (2.2%), a wider cell (where the site was the same) by 0.02 eV (1.0%), and more held layers by 0.08 eV (4.1%), where the percentages are of those energies' mean size.", "method": "Plane-wave PAW DFT. rev-vdW-DF2 made the structures and vibrations, from starts that learned potentials proposed, and r²SCAN+rVV10, optB88-vdW and RPBE are single points on those structures. optB88-vdW is close kin to rev-vdW-DF2, so their agreement shows little, and RPBE has no dispersion, so it binds large fragments too weakly. A star marks what is adsorbed. Each fragment is alone in its cell on a clean face, where a film that grows is crowded and rough. Energies are electronic, with no zero-point energy unless they say so. The slab is Al32Ir32, with its lowest 32 atoms held, in a cell of 1.02 nm² by 25 Å, with a dipole correction. Its k-mesh is 2×2 shifted for structures and 3×3 for energies, which are extrapolated from a Gaussian smearing of 0.2 eV. Each energy had a search for lower electronic states. rev-vdW-DF2's also tested for a magnet, and the other methods have spin only where it found one. Free molecules and solids were relaxed in rev-vdW-DF2 too, in cells and meshes of their own, and each method has one cutoff for them and the slab. Atoms count as bonded within 1.22 times the sum of their covalent radii plus 0.1 Å, and hollows of different stacking aren't told apart. Wavenumbers are with the slab held still, so by the reduced mass the stretch of a bond to one of its atoms is too low, by up to about half where that atom is much the lighter.", "search": "The learned potential PET-MAD relaxed 112 starts, which were made by docking it at random sites. It then tried 96 changes to the lowest. Another learned potential relaxed 144 more starts. DFT relaxed 5 of the proposed structures.", "known_errors": ["Against 9 binding energies of H, O and small molecules on Ru, Rh and Ir, derived from measurements, the mean absolute error was 0.33 eV (29% of the mean size) in rev-vdW-DF2, 0.49 (43%) in r²SCAN+rVV10, 0.33 (29%) in optB88-vdW and 0.29 (25%) in RPBE. In rev-vdW-DF2, all of them were too strong. RPBE's error is mostly that of NH₃ and two alkanes, which it binds too weakly or not at all. In rev-vdW-DF2, 7 differences between them of over 0.2 eV (0.61 on average) were 25% off, and 100% had the right sign. So rev-vdW-DF2 missed our pass mark (0.2 eV and 25%, with differences under 50% off and 85% right in sign). Trends between faces are barely tested. No measured case had a halogen, a precursor or a large ligand, or was on Mo or a compound.", "A random 75 early fragments were searched again, about three times as hard and from another seed. In rev-vdW-DF2 that found a state over 0.1 eV lower (3% of a mean formation energy) in 6 of them, by at most 0.8 eV. The larger ones among them had had about 50 to 65 starts on PET-MAD, where later ones have 112."], "first_starts_that_became_something_else_on_PET-MAD": {"[C][C]1[C]2[CH][CH][CH][C]12*": 1, "cyclo[C(CC)CCHCHC]* + H*": 1, "[C]1[C][CH]2[CH][CH][C][C]12*": 1, "CCHCC(CH)CC* + H*": 1, "others": 4}, "formation_energy_eV": {"reaction": "7 CH4(g) → cyclo[C(CC)CCHCHCH]* + 12.5 H2(g)", "rev-vdW-DF2": 9.21, "r²SCAN+rVV10": 10.16, "optB88-vdW": 9.33, "RPBE": 11.31, "range": "2.10 eV, 21% of their mean size (0.95 eV without RPBE)", "signs": "agree"}, "in_rev-vdW-DF2": {"bonded": "C to 1 Al and 2 Ir; C to 1 Al and 1 Ir (×2); C to 1 Al; C to 1 Ir", "bonds_to_the_slab_Å": {"C1–Ir(s)": [2.0, 2.32], "C1–Al(s)": [2.15], "C2–Ir(s)": [2.27], "C2–Al(s)": [2.34], "C3–Al(s)": [2.37], "C4–Ir(s)": [2.06], "C4–Al(s)": [2.28], "C5–Ir(s)": [2.3]}, "own_bonds_Å": {"C1–C2": 1.3, "C2–C3": 1.44, "C3–C4": 1.43, "C4–C5": 1.49, "C5–C7": 1.46, "C3–C9": 1.46, "C7–C9": 1.37}, "bader_charge_e": -1.47, "bader_charges_e": {"C1": -0.48, "C2": -0.43, "C3": -0.12, "C4": -0.37, "C5": -0.12, "C7": -0.05, "C9": -0.04}, "work_function_eV": {"clean": 5.22, "with_it": 4.81}, "d_band_centre_of_the_bonded_atoms_when_clean_eV": -1.69, "largest_move_of_a_slab_atom_Å": 0.27, "wavenumbers_cm-1": "114 153 219 234 257 324 351 395 456 499 587 610 612 719 760 809 873 916 1016 1024 1072 1172 1226 1238 1338 1454 1723 3030 3114 3137", "poses_and_their_eV_above_it_on_the_structures_mesh": [["C to 1 Al and 2 Ir; C to 1 Al and 1 Ir (×2); C to 1 Al; C to 1 Ir", 0.0], ["C to 1 Al and 2 Ir; C to 1 Al and 1 Ir (×3); C to 1 Al; C to 1 Ir (×2)", 0.34], ["C to 2 Al and 1 Ir (×2); C to 1 Ir; C to 1 Al and 1 Ir; C to 1 Al", 0.36], ["C to 1 Al and 2 Ir; C to 1 Ir; C to 1 Al; C to 1 Al and 1 Ir", 0.39], ["C to 1 Al and 2 Ir; C to 1 Al and 1 Ir (×2); C to 1 Ir", 0.63]], "structure_Å": "C1 0.00 0.00 1.23; C2 -0.26 -1.24 1.54; C3 -0.15 -2.59 2.03; C4 0.82 -3.51 1.50; C5 0.41 -4.85 2.00; H6 1.19 -5.52 2.37; C7 -0.76 -4.65 2.84; H8 -1.25 -5.44 3.41; C9 -1.10 -3.32 2.86; H10 -1.94 -2.86 3.38; Al(s) 1.33 -0.96 -0.16; Ir(s) -1.64 -0.80 -0.21; Ir(s) 0.11 1.48 -0.12; Al(s) -0.74 -3.30 -0.15; Ir(s) 2.04 -3.43 -0.16; Ir(s) 0.29 -5.73 -0.13"}, "run_times": ["a search for a fragment's poses with the learned potential PET-MAD (74 atoms): 861 s on 16 vCPUs (Intel Xeon).", "relaxations with a learned potential, and not DFT (74 atoms): 10 s on one shared H100.", "rev-vdW-DF2 relaxation of a slab, 6 runs (64 to 74 atoms): 18 to 128 s each on 16 vCPUs (AMD EPYC, Intel Xeon).", "rev-vdW-DF2 single point on a slab, with a search for lower electronic states, 3 runs (64 to 74 atoms): 13 to 257 s each on 16 vCPUs (AMD EPYC).", "r²SCAN+rVV10 single point on a slab, with a search for lower electronic states, 2 runs (64 to 74 atoms): 79 to 95 s each on 16 vCPUs (AMD EPYC).", "optB88-vdW single point on a slab, with a search for lower electronic states, 2 runs (64 to 74 atoms): 30 to 80 s each on 16 vCPUs (AMD EPYC, Intel Xeon).", "RPBE single point on a slab, with a search for lower electronic states, 2 runs (64 to 74 atoms): 19 to 46 s each on 16 vCPUs (AMD EPYC, Intel Xeon).", "rev-vdW-DF2 force constants of an adsorbate by finite differences in the DFT code, 2 runs (74 atoms): 436 to 454 s each on 16 vCPUs (AMD EPYC, Intel Xeon)."]}